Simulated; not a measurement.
{"property": "core-level binding energies and their shifts (XPS)", "surface": "bare Cu(100)", "species": "aniline (aniline), adsorbed whole. 6 of its C are each bonded to 1 Cu of the surface; its N is bonded to 1 Cu of the surface.", "structure_from": "r²SCAN+rVV10 in our DFT code relaxed it, after a search with a learned potential. It's the lowest structure found in which the adsorbate stays whole, and its reactions, which may lead lower, weren't searched for. In that functional it lies at -1.42 eV from the clean slab and the free adsorbate.", "series": ["Core levels after adsorption of aniline on bare Cu, changing the face"], "slab": "The slab was cut from the bulk crystal, with 4 atomic layers. The lowest 2 are held at the bulk's places. Here its cell has 64 Cu, N, 6 C and 7 H in all, on 1.01 nm², which makes 0.99 of the added species per nm².", "definition": "A binding energy is the energy that takes one electron out of that atom's core shell, with the other electrons relaxed and the nuclei held, as in the main line of an X-ray photoelectron spectrum (XPS). It counts from the Fermi level. For a shift from a gas, the clean face's work function is added. A shift is this line less the other, so that a positive one is a higher binding energy. Its initial-state part is the change in the depth of the shell's Kohn–Sham level without a hole, and its final-state part is the rest, which is negative where the hole is better screened. Satellites, multiplets and vibrations are left out.", "method": "Plane-wave PAW DFT in VASP 6.6.1, in r²SCAN, RPBE and PBEsol, all on that one structure, with a cutoff of 450 eV, real-space projectors, Gaussian smearing of 0.15 eV, a shifted 4×4 mesh, and the Coulomb kernel cut off across the vacuum. The PAW files are Cu, N_GW, C and H. Each energy is the difference of two self-consistent total energies, with and without the hole (ΔSCF). The hole is spherical and has no spin, and the rest of the core is frozen. The runs have no spin. The electron goes to the Fermi level. Our own classical correction, for a charge and its mirror image with the calculated dipole, takes out the repulsion of the hole's periodic images. Charges are Bader's, from critic2, and count the hole's own. They're only a rough guide to a shift, since a hole makes its atom's basin swell, and the border between two atoms of one element moves easily. So a species' gain of Bader electrons overstates what the hole draws from the slab, most of all where its atom is bonded to the surface. A bond here is a distance within about 0.4 Å of the sum of two covalent radii.", "scale": "The calculation gives only differences, so each functional is made to match one measured line of each element, which no shift depends on: N 1s at 405.52 eV in NH3 gas (as given by Jana and Herbert, 2023); C 1s at 290.84 eV in CH4 gas (as given by Wang and Chong, 2025); Cu 2p3/2 at 932.7 eV from the Fermi level in copper (as given by the X-Ray Data Booklet).", "known_errors": "Our lab check was on faces of metals, clean and with atoms or small molecules. r²SCAN missed 19 measured shifts of the substrate's own top atoms by 0.07 eV on average, or 20% of their mean size (RPBE by 0.06 eV and PBEsol by 0.06 eV), and by 0.1 at most, and had the right sign in 15 of the 15 of 0.2 eV or more. It missed 34 binding energies by 0.20 eV on average, or 0.05% (RPBE by 0.26 eV and PBEsol by 0.27 eV), and by 0.7 at most. In a change of those from one species or surface to another it missed by 0.29 eV, or 23% of the changes' mean size. That met our own marks. It had no case like this one, with such a species on this sort of substrate, so these values' errors may be larger. On the molecules by which we chose the PAW files, r²SCAN's shifts differed on average from those of all-electron PySCF, whose whole core relaxes, by 0.04 eV for N (1%; 8 molecules; 0.02 eV in the final-state part alone), 0.05 eV for C (1%; 10 molecules; 0.03 eV in the final-state part alone) and 0.09 eV for Cu (16%; 3 molecules; 0.10 eV in the final-state part alone). In tests on Al, Cu or Ru, a line moved by 0.02 eV on average and 0.07 at most with the holes twice as far apart, at the same coverage (6 holes, in PBEsol); by 0.01 eV on average and 0.02 at most with a finer k-mesh (6 holes, in PBEsol); by 0.04 eV on average and 0.14 at most with a cutoff of 600 eV and exact projectors (6 holes, in r²SCAN). At the top of a tall species the holes' distance moved one by 0.11 eV. No thicker slab of a metal was tested. No shift of a surface species from a free molecule was checked against measurements, and such a one also has the error of the face's vacuum level. The lines are for this coverage, and include the field of the species in the other cells. In three PBEsol tests outside metals, a quarter of the coverage moved a line by 0.14 to 0.37 eV, or 14 to 27% of the species' change to the vacuum level. A line also depends on its structure: bonds 0.02 Å shorter moved one molecule's Hf 4f by 0.22 eV.", "substrate": {"about": "Its own lines are of a hole in a supercell of 64 atoms of the bulk crystal, at the slab's calculated lattice. The scales' crystals have lattices of their own, so even a pure metal's line can differ a little from the one that sets its scale.", "binding_energy_eV": {"Cu 2p3/2": {"r²SCAN": 932.8, "RPBE": 932.81, "PBEsol": 932.81}}, "clean_face's_work_function_eV": {"r²SCAN": 4.59, "RPBE": 4.37, "PBEsol": 4.68}, "work_function_with_the_species_in_r²SCAN_eV": 3.21}, "lines": [{"line": "N 1s", "atom": "N1", "which_is": "N in aniline, bonded to 2 H and C, and to Cu of the surface", "atoms_like_it_with_itself": 1, "bond_lengths_ang": {"H": [1.01, 1.01], "C": [1.41], "surface Cu": [2.23]}, "height_over_the_clean_face's_outermost_heavy_atom_ang": 2.2, "binding_energy_eV": {"r²SCAN": 400.58, "RPBE": 400.5, "PBEsol": 400.5}, "shifts": [{"from": "free aniline's N bonded to 2 H and C", "eV": {"r²SCAN": -0.11, "RPBE": -0.33, "PBEsol": -0.13}, "initial-state_part_in_r²SCAN_eV": 2.53, "final-state_part_in_r²SCAN_eV": -2.64}], "in_r²SCAN": {"bader_charge_without_and_with_the_hole_e": [-1.25, -1.31], "species'_gain_of_bader_electrons_with_the_hole": 0.64, "correction_for_the_hole's_images_already_included_eV": -0.01}}, {"line": "C 1s", "atom": "C2", "which_is": "C in aniline, bonded to H and 2 C, and to Cu of the surface", "atoms_like_it_with_itself": 5, "bond_lengths_ang": {"H": [1.09], "C": [1.41, 1.42], "surface Cu": [2.24]}, "height_over_the_clean_face's_outermost_heavy_atom_ang": 2.2, "binding_energy_eV": {"r²SCAN": 284.75, "RPBE": 284.7, "PBEsol": 284.78}, "shifts": [{"from": "free aniline's C bonded to H and 2 C (the one at 289.86 eV in r²SCAN, 1.39 and 1.40 Å from its heavy neighbours)", "eV": {"r²SCAN": -0.53, "RPBE": -0.7, "PBEsol": -0.5}, "initial-state_part_in_r²SCAN_eV": 2.31, "final-state_part_in_r²SCAN_eV": -2.84}], "in_r²SCAN": {"bader_charge_without_and_with_the_hole_e": [-0.13, -1.25], "species'_gain_of_bader_electrons_with_the_hole": 0.85, "range_of_the_like_atoms'_initial-state_shifts_from_this_one_eV": [-0.11, 0.06], "correction_for_the_hole's_images_already_included_eV": 0.0}}, {"line": "C 1s", "atom": "C3", "which_is": "C in aniline, bonded to 2 C and N, and to Cu of the surface", "atoms_like_it_with_itself": 1, "bond_lengths_ang": {"C": [1.41, 1.42], "N": [1.41], "surface Cu": [2.44]}, "height_over_the_clean_face's_outermost_heavy_atom_ang": 2.2, "binding_energy_eV": {"r²SCAN": 285.84, "RPBE": 285.73, "PBEsol": 285.85}, "shifts": [{"from": "free aniline's C bonded to N and 2 C", "eV": {"r²SCAN": -0.91, "RPBE": -1.09, "PBEsol": -0.87}, "initial-state_part_in_r²SCAN_eV": 2.34, "final-state_part_in_r²SCAN_eV": -3.25}], "in_r²SCAN": {"bader_charge_without_and_with_the_hole_e": [0.32, -0.87], "species'_gain_of_bader_electrons_with_the_hole": 0.9, "correction_for_the_hole's_images_already_included_eV": 0.0}}, {"line": "Cu 2p3/2", "atom": "Cu4", "which_is": "surface Cu bonded to 8 Cu, and to 2 C of the species", "atoms_like_it_with_itself": 2, "bond_lengths_ang": {"Cu": "2.45 to 2.67", "species C": [2.24, 2.44]}, "height_over_the_clean_face's_outermost_heavy_atom_ang": 0.0, "binding_energy_eV": {"r²SCAN": 932.78, "RPBE": 932.77, "PBEsol": 932.77}, "shifts": [{"from": "the substrate's own line", "eV": {"r²SCAN": -0.02, "RPBE": -0.04, "PBEsol": -0.04}, "initial-state_part_in_r²SCAN_eV": -0.2, "final-state_part_in_r²SCAN_eV": 0.18}], "in_r²SCAN": {"bader_charge_without_and_with_the_hole_e": [0.1, 0.58], "range_of_the_like_atoms'_initial-state_shifts_from_this_one_eV": [0.0, 0.12], "correction_for_the_hole's_images_already_included_eV": 0.0}}, {"line": "Cu 2p3/2", "atom": "Cu5", "which_is": "surface Cu bonded to 8 Cu, and to C of the species", "atoms_like_it_with_itself": 2, "bond_lengths_ang": {"Cu": "2.51 to 2.57", "species C": [2.44]}, "height_over_the_clean_face's_outermost_heavy_atom_ang": 0.1, "binding_energy_eV": {"r²SCAN": 932.65, "RPBE": 932.63, "PBEsol": 932.63}, "shifts": [{"from": "the substrate's own line", "eV": {"r²SCAN": -0.15, "RPBE": -0.18, "PBEsol": -0.18}, "initial-state_part_in_r²SCAN_eV": -0.36, "final-state_part_in_r²SCAN_eV": 0.21}], "in_r²SCAN": {"bader_charge_without_and_with_the_hole_e": [0.07, 0.54], "range_of_the_like_atoms'_initial-state_shifts_from_this_one_eV": [0.0, 0.12], "correction_for_the_hole's_images_already_included_eV": 0.0}}, {"line": "Cu 2p3/2", "atom": "Cu6", "which_is": "surface Cu bonded to 8 Cu, and to N of the species", "atoms_like_it_with_itself": 1, "bond_lengths_ang": {"Cu": "2.49 to 2.59", "species N": [2.23]}, "height_over_the_clean_face's_outermost_heavy_atom_ang": 0.1, "binding_energy_eV": {"r²SCAN": 932.49, "RPBE": 932.49, "PBEsol": 932.5}, "shifts": [{"from": "the substrate's own line", "eV": {"r²SCAN": -0.31, "RPBE": -0.32, "PBEsol": -0.31}, "initial-state_part_in_r²SCAN_eV": -0.48, "final-state_part_in_r²SCAN_eV": 0.17}], "in_r²SCAN": {"bader_charge_without_and_with_the_hole_e": [0.12, 0.6], "correction_for_the_hole's_images_already_included_eV": 0.0}}], "agreement_of_the_functionals": {"shifts_whose_sign_they_agree_on": 5, "shifts_whose_sign_they_disagree_on": 0, "other_shifts_within_0.1_eV_of_zero_in_one_or_more": 1, "their_mean_span": "0.12 eV, or 35% of the shifts' mean size"}, "clean_face's_top_atoms'_binding_energies_in_r²SCAN_eV": ["Cu bonded to 8 Cu, 0.0 Å deep: 932.43", "Cu bonded to 12 Cu, 1.7 Å deep: 932.76"], "structure": {"about": "In Å, with z along the outward normal. The atoms with lines are numbered, and the rest of the species and the slab's nearest atoms follow.", "cell_ang": [[10.07, 0.0, 0.0], [0.0, 10.07, 0.0], [0.0, 0.0, 18.0]], "atoms": ["N1 0.00 0.00 0.00", "C2 0.52 2.38 0.00", "C3 -0.42 1.34 0.01", "Cu4 0.39 1.96 -2.20", "Cu5 -2.22 4.44 -2.15", "Cu6 0.30 -0.62 -2.12", "C -1.81 1.64 -0.01", "C -2.23 2.99 0.05", "C -1.29 4.04 0.07", "C 0.08 3.74 0.04", "H 0.92 -0.15 0.40", "H -0.68 -0.65 0.38", "H -2.52 0.85 0.20", "H -3.28 3.21 0.21", "H -1.62 5.06 0.26", "H 0.81 4.52 0.25", "H 1.57 2.16 0.17", "Cu -2.27 1.87 -2.13", "Cu 0.32 4.47 -2.14", "Cu 1.56 3.19 -3.97", "Cu 1.54 0.65 -3.94", "Cu 2.87 1.91 -2.26", "Cu 0.30 -3.11 -2.22", "Cu -0.96 3.16 -3.92", "Cu -3.46 5.67 -3.94", "Cu -3.45 3.17 -3.94", "Cu -0.96 5.67 -3.94", "Cu -4.75 4.43 -2.23", "Cu -2.22 6.96 -2.23", "Cu -0.95 -1.85 -3.95", "Cu 1.55 -1.84 -3.94", "Cu -0.95 0.67 -3.91", "Cu 2.83 -0.60 -2.23", "Cu -2.27 -0.65 -2.27", "Cu 5.30 1.91 -2.25", "Cu -7.23 4.44 -2.25", "Cu 2.81 -3.12 -2.22", "Cu 0.30 1.92 -5.75", "Cu -4.73 6.95 -2.22"]}, "run_times": ["the ground state of a slab in VASP, in PBEsol and then RPBE and then r²SCAN (78 atoms): 1,202 s on 16 vCPUs (Intel Xeon).", "a core hole of a slab in VASP, in PBEsol and then RPBE and then r²SCAN, 6 runs (78 atoms): 1,305 to 2,809 s each on 16 vCPUs (AMD EPYC, Intel Xeon)."]}